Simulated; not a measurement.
{"formula": "Ag2AlF5", "space_group": "Cmcm", "property": "spin–orbit splittings at the band edges", "method": {"name": "r²SCAN with spin–orbit coupling", "program": "dft", "known_error": "In our tests on 11 semiconductors with no atom heavier than tellurium, r²SCAN's split-off energies were typically 5% under the measured ones (in Carrier and Wei, arXiv:cond-mat/0403409), while its gaps are usually too narrow, and its spin splittings have had only one test against measurement (Sakano et al., arXiv:1205.3005)."}, "notes": ["The bands, and so the gap, were made self-consistent with spin–orbit coupling, with no atom moved.", "The crystal has an inversion, which with time reversal keeps every level twofold, so no band's spins are split.", "Coordinates of k are in the reciprocal axes of the conventional cell.", "The remaining notes are on the crystal's structure and ground state.", "r²SCAN puts Cu's and Ag's filled d levels too high, so such a compound's gap is typically 1 to 2 eV too narrow, and can close."], "caution": "The crystal's structure or ground state is in some doubt; see the notes after the results.", "values": {"r²SCAN_gap_without_the_coupling_eV": 2.15, "r²SCAN_gap_with_the_coupling_eV": 2.1, "valence_top_at": "near k = (0.51, 0.24, 0.01)", "conduction_bottom_at": "Γ", "valence_spin_splitting_meV": 0, "valence_spin_splitting_coefficient_α_eV_Å": 0, "conduction_spin_splitting_meV": 0, "conduction_spin_splitting_coefficient_α_eV_Å": 0}, "structure": {"cell": {"a": 9.39, "b": 6.081, "c": 7.187}, "sites": [["Ag", "8g", 0.1494, 0.5308, 0.25], ["Al", "4a", 0, 0, 0], ["F", "4c", 0, 0.9416, 0.25], ["F", "8e", 0.1915, 0, 0], ["F", "8f", 0, 0.2896, 0.0396]], "relaxed_in": "r²SCAN", "starting_structure": "a calculated one, made by putting other elements into a structure from the Materials Project or the Crystallography Open Database and relaxing it with the learned potential PET-OMat"}, "ground_state": {"method": "r²SCAN", "program": "dft", "energy_above_hull_meV_per_atom": 33, "magnetic_order": "none"}, "notes_on_the_results": {"notes": ["Without the coupling, neither edge is a threefold level that lies clear of the other bands, so no split-off energy is given.", "The remaining notes are on the crystal's structure and ground state.", "The crystal's relaxation moved far from the starting structure.", "The crystal lies 33 meV per atom above another structure of this formula, one from Alexandria in space group Immm."]}, "run_times": {"this_property": ["r²SCAN+SOC single point with band energies (16 atoms, 48 k-points, with a search for the band edges over many further k-points): 13 s on 16 vCPUs (AMD EPYC)."]}}